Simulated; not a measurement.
{"film": "amorphous In–Ga–Zn oxide (In:Ga:Zn = 5:1:6)", "defect": "one added H", "series": "Added H atoms in amorphous In–Ga–Zn oxide (In:Ga:Zn = 5:1:6), from site to site", "method": "Plane-wave PAW DFT in our DFT code, at the one k-point (¼, ¼, ¼) and at the film's own fixed lattice. r²SCAN found the structures, with the middle of a smooth cutoff at 330 eV in the searches and then at 540 eV. HSE06, DD-PBE0 and HISS are single points at those structures, at 510 eV. DD-PBE0 has 1/ε∞ = 0.256 of exact exchange, by the film's calculated ε∞, and HISS is a double range-separated hybrid. An even number of electrons was relaxed without spin, and then tested for a lower magnetic state in r²SCAN, but in the hybrids only at saddles with a narrow gap. \"HSE06, relaxed\" is no single point, but has each structure converged again in HSE06. At each charge DFT relaxed starting structures about the site, and for a full shell that stayed there a learned potential proposed more. The lowest form at the site was taken, which needn't be the lowest in the cell. Where hops were searched, it then settled, step by step, into any lower minimum that it reaches with its electrons kept, either over less than 0.2 eV or, if that minimum is no hop away, by a way no higher than its lowest hop. Values are for the settled form unless they say otherwise. H was searched throughout one sphere, of radius 3.5 Å about an O, so its forms lie at different places. At +1 it's a hydroxyl. At −1 it was searched as H⁻ on metal, and separately as a hydroxyl beside two electrons that metals trap within 4.2 Å of the H, and a level takes the lower of those in each method unless it says otherwise. That second search mostly began by drawing two metals together as the O between them made way. It had no learned potential, hops or settling, so how fast its form arises is unknown, and charge 0 wasn't started from it. A formation energy has the Fermi level at the conduction edge, counts O from ½O₂ and H from ½H₂ at rest, and has Kumagai and Oba's correction for a charge's images. A level (q/q′) is the Fermi level at which those charges tie. Levels are counted from the same method's conduction edge in the perfect cell, with its atoms at rest, so a negative one is in the gap and a positive one in the band. That edge is at Γ, from a 2×2×2 mesh. Electrons that spread over more than a quarter of the atoms are the band's, and give no value. Atoms' shares and charges, lengths and harmonic wavenumbers are r²SCAN's. A free energy adds the ideal gas and three modes for each atom that comes or goes, and no other change in the film's vibrations or edges. To see whether the glass itself had relaxed, each full shell's form was undone, with any missing O put back in the best of up to 25 holes. A form one hop away wasn't, and may include such a gain. It's the end of one of the lowest few hops, and others may end lower. In, Ga and Zn count as bonded to O within 2.65, 2.35 and 2.5 Å, and to H within 2.45, 2.2 and 2.25. A bond to O is broken or made if it passes that by 0.15 Å on both sides. Coordinates are in Å from the O, the vacant site, the H or the middle of two H.", "film's_making": "The film is modelled by 7 cubic, periodic and stoichiometric cells of 162 atoms, with no surface and no hydrogen of their own. A learned potential cooled each from a melt, at 10 K/ps from 1,900 to 700 K, at no pressure. 1 more of this film's cells was dropped for beginning to crystallise. r²SCAN relaxed the cells to zero pressure, though a cube keeps a shear stress of about 1 GPa, and aged them: it put a vacancy (neutral, and +2) or a proton at each O, or a hydride beside each metal atom, relaxed, undid that and relaxed again, and kept any form that was over 0.04 eV lower with no O–O or metal–metal bond. A wider search can still find lower ones. A sputtered or ALD film isn't made so, and its structure may differ.", "known_errors": "At 34 sites r²SCAN's search was repeated with twice the effort and another seed. Of their 60 forms, 49 kept their energy within 0.05 eV. Seven came out lower, by up to 0.4 eV (about 30% of r²SCAN's gap), and four higher, by up to 0.75. Forms in five compositions were relaxed again in cells eight times as large, in r²SCAN at the lower cutoff and with no new search. Some bare vacancies then gave their electrons to the band, and fell by 0.4 to 1.5 eV (30% of r²SCAN's gap or more), so the small cell can hold forms that a film wouldn't. They were all three neutral ones whose filled level lay within 0.3 eV of the conduction edge, three of 13 from there to 0.7, and seven of nine at +1 within 0.6, but none of 13 deeper forms. With electrons kept at the defect, 39 levels moved by 0.05 eV (root mean square; 4% of that gap), and 81 formation energies by 0.06, but 20 others, in which more than five atoms move over 0.5 Å, by 0.18 (15%). At the same structures, 16 r²SCAN levels differed in VASP by 0.04 eV, and 40 formation energies by 0.07 (root mean squares; 3 and 5% of the gap). From each method's conduction edge, 29 levels lay on average 0.57 eV higher in r²SCAN than in the RPA with G₀W₀'s edge, and 0.40 higher in HSE06 (19 and 14% of G₀W₀'s gap). DD-PBE0's and HISS's differed from the RPA's by 2 and 5% of it (root mean squares), though their gaps are 17% wider. Those tests were made before the hydroxyl was searched at −1. With about twice the starts its energy stayed within 0.05 eV at 17 of 24 sites, fell at six, by up to 0.3 eV (about 25% of r²SCAN's gap), and rose at one, by 0.4. A site then also starts from the whole cell's other minima, which lowered about one in eight, by a median of 0.3 eV and up to 1.2. Others may be missed by as much. In cells eight times as large, 20 forms with two electrons trapped beside one H were relaxed again too. Five of the nine whose filled level lay over r²SCAN's conduction edge or within 0.3 eV of it gave them to the band, but none of 11 deeper ones. With their electrons kept, their levels moved by 0.05 eV (root mean square; 3% of r²SCAN's gap). With the hydroxyl, 13 r²SCAN levels differed in VASP by 0.02 eV (2% of the gap), and 11 lay on average 0.57 eV over the RPA's, HSE06's 0.36 over, DD-PBE0's 0.04 under and HISS's 0.06 over (19, 12, 1 and 2% of G₀W₀'s gap). The correction for images puts its whole charge at the H, which by a model of two point charges lowers its level by about 0.02 eV.", "lab_check": "We found no measured thermodynamic level or formation energy of this defect in an amorphous film, so those and their trends with composition are unchecked. r²SCAN and HSE06 make H a shallow donor in crystalline ZnO, In₂O₃ and β-Ga₂O₃, as H or muonium is observed to be, while DD-PBE0 and HISS put its (+1/−1) level 0.3 eV under β-Ga₂O₃'s conduction edge. In dense amorphous InGaZnO₄ each method makes the lowest H⁺ stabler than the lowest H⁻ up to the conduction edge, in all eight cells, and in HSE06 no neutral atom was stable at any of 58 sites, as measured carriers and muons imply. A hydroxyl beside two trapped electrons, which was searched after that check, is stabler than the cell's lowest H⁺ at the edge in one of them in DD-PBE0 and HISS, and in none in r²SCAN or HSE06. With no bar set, H⁻'s filled level there (at the 50 or so sites where it stood out from the valence band) was on average 27% shallower in HSE06 than a measured state that grows with H but may be OH's, and 3 to 6% deeper in HISS and DD-PBE0. Five of hydrogen's harmonic wavenumbers in crystalline ZnO and In₂O₃ were 5.3% from measured ones in r²SCAN (root mean square, with the stretches' anharmonicity taken out), which just misses our bar of 5%. HSE06's gap of amorphous InGaZnO₄ is 21% under measured ones, and DD-PBE0's and HISS's are 8 to 9% over.", "cell": {"atoms": "In30 Ga6 Zn36 O90", "side_Å": 12.75, "film's_density_g/cm³": 6.14}, "site": "cell 6, site 82, an O that was chosen at random, apart from its cell's others", "cell's_gap_eV": {"r²SCAN": 1.11, "HSE06": 2.22, "DD-PBE0": 2.97, "HISS": 3.1, "HSE06, relaxed": 2.29}, "calculated_static_permittivity_in_the_correction": 13.6, "charges": [{"charge": "+1", "starting_structures": "55, of which 14 went to another place or bonding", "hydrogen_is": "a hydroxyl", "hydrogen": [{"nearest_O_Å": 0.984, "next_O_Å": 1.92, "between_those_O_Å": 2.9, "nearest_O's_metals": "Zn at 2.01 Å (4 O), In at 2.21 Å (6 O), In at 2.22 Å (6 O)", "Bader_charge_e": 0.61}], "from_the_chosen_site_Å": 3.24, "film's_change": {"furthest_move": "Ga by 1.10 Å", "move_over_0.5_Å": "1 Ga and 2 O", "bonds_broken": "1 In–O and 1 Ga–O", "bonds_made": "2 In–O and 1 Ga–O"}, "atoms_within_3.5_Å_xyz": "H 0.00 0.00 0.00; O -0.07 0.98 0.00; O 0.22 -1.89 0.26; Zn 0.04 1.48 1.94; Ga 1.77 -1.70 -0.68; O -1.88 -0.58 -1.67; O 1.57 -0.40 -2.05; In -1.72 1.50 -1.39; In 1.50 1.89 -1.28; In -1.60 -2.40 -0.62; O 1.53 0.52 2.62; O 3.03 -1.22 0.56; O -1.83 1.24 2.48; O -0.10 2.00 -2.76", "H's_wavenumbers_cm⁻¹": [3372, 986, 932], "formation_energy_eV": {"r²SCAN": -1.03, "HSE06": -0.83, "DD-PBE0": -0.5, "HISS": -0.5, "HSE06, relaxed": -0.78}, "of_which_the_images'_correction_in_r²SCAN_eV": 0.09, "to_add_for_a_free_energy_eV": {"for its H, against 0.05 bar of H₂": {"100 °C": 0.45}}}, {"charge": "0", "searched_without": "any start from the hydroxyl beside trapped electrons, which with one electron may be a form too, and the lowest", "starting_structures": "2, of which 1 gave electrons to the conduction band", "hydrogen_is": "H on metal", "hydrogen": [{"nearest_O_Å": 2.275, "its_metals": "Zn at 1.78 Å (4 O), Zn at 1.80 Å (4 O), In at 2.09 Å (4 O)", "Bader_charge_e": -0.27}], "from_the_chosen_site_Å": 2.37, "film's_change": {"furthest_move": "O by 0.57 Å", "move_over_0.5_Å": "1 O", "bonds_made": "1 In–O"}, "formation_energy_eV": {"r²SCAN": 1.79, "HSE06": 2.22, "DD-PBE0": 2.25, "HISS": 2.45}}, {"charge": "−1", "searched_as": "H⁻ on metal", "starting_structures": "45, of which 8 gave electrons to the conduction band", "hydrogen_is": "H on metal", "hydrogen": [{"nearest_O_Å": 2.569, "its_metals": "Zn at 1.68 Å (3 O), In at 1.87 Å (4 O), Zn at 2.23 Å (4 O)", "Bader_charge_e": -0.45}], "from_the_chosen_site_Å": 1.96, "film's_change": {"furthest_move": "O by 0.89 Å", "move_over_0.5_Å": "2 O", "bonds_broken": "1 In–O and 1 Zn–O", "bonds_made": "1 In–O"}, "atoms_within_3.5_Å_xyz": "H 0.00 0.00 0.00; Zn 0.63 -0.90 1.27; In -0.61 -0.53 -1.68; Zn -1.53 1.58 0.38; O 0.13 2.36 1.02; O -1.76 1.22 -1.50; O -0.42 0.00 2.62; O 1.06 -1.82 -1.69; O 2.33 -0.04 1.66; O 0.38 -2.81 1.26; O -2.19 -1.93 -1.06; Zn -2.25 -0.28 2.45; O -3.21 0.58 0.89; In 1.66 1.84 2.44", "H's_wavenumbers_cm⁻¹": [1628, 978, 450], "highest_filled_Kohn–Sham_level_with_over_8%_on_H,_where_near_or_over_the_valence_edge_eV": {"r²SCAN": -0.9, "HSE06": -1.86, "DD-PBE0": -2.6, "HISS": -2.67, "HSE06, relaxed": -1.88}, "formation_energy_eV": {"r²SCAN": 0.99, "HSE06": 0.85, "DD-PBE0": 0.51, "HISS": 0.4, "HSE06, relaxed": 0.81}, "of_which_the_images'_correction_in_r²SCAN_eV": 0.11, "to_add_for_a_free_energy_eV": {"for its H, against 0.05 bar of H₂": {"100 °C": 0.3}}}, {"charge": "−1", "searched_as": "a hydroxyl beside two trapped electrons", "starting_structures": "101, of which 53 gave electrons to the conduction band, 4 went to another place or bonding and 3 trapped their charge elsewhere in the film", "hydrogen_is": "a hydroxyl", "hydrogen": [{"nearest_O_Å": 0.971, "next_O_Å": 2.31, "between_those_O_Å": 2.71, "nearest_O's_metals": "Zn at 1.99 Å (4 O), Zn at 1.99 Å (4 O), In at 2.49 Å (4 O)", "Bader_charge_e": 0.56}], "trapped_electrons": {"of_the_highest_filled_level": "In with 4 O has 24% (and gains 0.67 e), Zn with 3 O has 16% (and gains 0.33 e)", "closest_of_those_metals": "In–Zn at 2.72 Å, against 3.36 in the perfect film"}, "from_the_chosen_site_Å": 2.16, "film's_change": {"furthest_move": "O by 1.20 Å", "move_over_0.5_Å": "2 O", "bonds_broken": "1 In–O and 1 Zn–O", "bonds_made": "2 In–O"}, "atoms_within_3.5_Å_xyz": "H 0.00 0.00 0.00; O -0.09 0.47 0.85; O 1.84 0.99 -0.98; O -0.44 -0.44 -2.27; Zn 1.65 1.44 0.93; Zn -0.32 -0.96 2.20; O 1.65 -1.91 -0.45; In -0.11 1.63 -2.05; In -0.14 -2.33 -1.36; O -2.19 1.64 -0.91; Ga 2.77 -0.69 -1.16; In -1.85 2.20 1.16; O -2.01 -1.83 1.82; O 1.25 -1.94 2.54", "H's_wavenumbers_cm⁻¹": [3632, 946, 594], "trapped_electrons'_Kohn–Sham_level_eV": {"r²SCAN": -0.16, "HSE06": -0.69, "DD-PBE0": -1.38, "HISS": -1.12, "HSE06, relaxed": -0.77}, "formation_energy_eV": {"r²SCAN": 0.81, "HSE06": 0.6, "DD-PBE0": 0.27, "HISS": 0.3, "HSE06, relaxed": 0.56}, "of_which_the_images'_correction_in_r²SCAN_eV": 0.09, "to_add_for_a_free_energy_eV": {"for its H, against 0.05 bar of H₂": {"100 °C": 0.44}}, "relaxed_at_+1,_in_r²SCAN_at_the_lower_cutoff": {"over_the_form_given_at_+1_eV": 1.21, "film's_furthest_atom_from_its_first_place_Å": 0.66}}], "level_(+1/−1)_from_the_conduction_edge_eV": {"r²SCAN": 0.92, "HSE06": 0.71, "DD-PBE0": 0.39, "HISS": 0.4, "HSE06, relaxed": 0.67}, "that_level_with_each_form_at_−1_eV": {"searched as H⁻ on metal": {"r²SCAN": 1.01, "HSE06": 0.84, "DD-PBE0": 0.51, "HISS": 0.45, "HSE06, relaxed": 0.79}, "searched as a hydroxyl beside two trapped electrons": {"r²SCAN": 0.92, "HSE06": 0.71, "DD-PBE0": 0.39, "HISS": 0.4, "HSE06, relaxed": 0.67}}, "stable_charge_at_the_conduction_edge,_before_any_hop": {"r²SCAN": "+1", "HSE06": "+1", "DD-PBE0": "+1", "HISS": "+1", "HSE06, relaxed": "+1"}, "those_methods_agree_on_it": true, "notes": ["At charge +1, the film doesn't go back once the defect is undone, but in r²SCAN stays 0.21 eV over where it began.", "At charge 0, in relaxed HSE06, the electrons lie in the conduction band, so there is no value.", "At charge 0, the program warns of gap_may_close in relaxed HSE06.", "At charge 0, relaxing in HSE06 led to another structure, with a move of 1.9 Å, so that has no value.", "In the second form at −1, in r²SCAN, the highest filled level lies over the conduction edge or within 0.3 eV of it, so in a larger cell the band may take its electrons."], "note_on_the_runs": "A run of rough relaxations has up to four, with the time of all and the steps of the longest.", "run_times": ["rough r²SCAN relaxations of a search, in our DFT code, 31 runs (162 to 163 atoms): 48 to 484 s each on 8 vCPUs (AMD EPYC).", "relaxations with a learned potential, and not DFT, 2 runs (163 atoms): 7 s each on one shared H100.", "r²SCAN relaxation and single point, in our DFT code, 6 runs (162 to 163 atoms): 142 to 409 s each on 8 vCPUs (AMD EPYC).", "single points in HSE06, DD-PBE0, HISS, with the search for lower states, in our DFT code, 4 runs (162 to 163 atoms): 43 to 161 s each on one H200.", "HSE06 relaxation and single point, in our DFT code, 4 runs (162 to 163 atoms): 21 to 69 s each on one H200.", "r²SCAN force constants by finite differences, in our DFT code, 3 runs (163 atoms): 249 to 718 s each on 8 vCPUs (AMD EPYC, Intel Xeon).", "the molecule H₂ in each method, in our DFT code (2 atoms): 73 s on one H200.", "rough r²SCAN relaxations of a search, in our DFT code, 28 runs (162 to 163 atoms): 107 to 2,943 s each on 4 vCPUs (AMD EPYC, Intel Xeon).", "single points in HSE06, DD-PBE0, HISS, with the search for lower states, in our DFT code (163 atoms): 1,105 s on 16 vCPUs (Intel Xeon).", "HSE06 relaxation and single point, in our DFT code (163 atoms): 1,360 s on 16 vCPUs (Intel Xeon).", "single points in r²SCAN, HSE06, DD-PBE0, HISS, with the search for lower states, in our DFT code (162 atoms): 116 s on one H200.", "single points in HSE06, with the search for lower states, in our DFT code (162 atoms): 39 s on one H200."]}